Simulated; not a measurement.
{"formula": "Y5In3", "space_group": "I4/mcm", "property": "orbital make-up of the electronic states", "method": {"name": "r²SCAN, with Löwdin's projections of the states", "program": "our DFT code", "known_error": "In our tests on 61 crystals, our DFT code and VASP agreed within 0.05 eV on a centre and 1 point on a share nine times in ten, but another choice of orbitals often changes a share by 10 to 60% of itself, and typically moves a centre by 0.1 eV, or by 0.3 for an early metal's d and 0.7 for a metal's p."}, "notes": ["Our DFT code projects the states on free atoms' orbitals, made orthogonal by Löwdin's method, and our own script averages over energy, so counts and shares are approximate.", "A shell's centre is the mean energy of the middle 80% of its filled states, over all its element's atoms, and its marks are the means around their 10% and 90% points. Its count includes its share of the bonds, so a formally empty shell has one too.", "Energies are from the Fermi level, and states are counted down to −17 eV. A shell may have gaps between its marks, so its centre is a mean and needn't be a level. Weight in a distant band can pull a mark far out, and the centre too.", "Densities of states are of both spins, and are converged to about 5%, except beside narrow peaks and in dips. Those at the Fermi level are averaged over about 0.1 eV, so beside a steep edge they take in its tail.", "The rest of the states lies in shells that aren't named, such as most elements' outer s, or in no orbital, as between the atoms. Most metals' empty p shells aren't projected on, so their neighbours' counts and shares take in part of that weight.", "The d shell of Y is wide enough to take in part of the neighbours' states, so its weight in the filled states and at the Fermi level can be too high.", "These states are calculated without spin–orbit coupling, which would split In 5p."], "caution": "The crystal's structure or ground state is in some doubt; see the notes after the results.", "values": {"filled_shells": {"Y 4d": {"electrons_per_atom": 1.9, "centre_eV": -1.38, "lower_mark_eV": -4.6, "upper_mark_eV": -0.3}, "In 5s": {"electrons_per_atom": 1.2, "centre_eV": -5.54, "lower_mark_eV": -6.7, "upper_mark_eV": -3.3}, "In 5p": {"electrons_per_atom": 2.6, "centre_eV": -1.49, "lower_mark_eV": -3.5, "upper_mark_eV": -0.5}}, "states_at_the_fermi_level_per_eV_per_atom": 0.53, "mean_states_per_eV_per_atom_in_ranges_from_the_fermi_level": {"−1.5 to 0 eV": 0.94, "−0.3 to 0 eV": 0.54, "0 to 0.3 eV": 0.69, "0 to 1.5 eV": 0.89}, "shares_at_the_fermi_level_percent": {"Y 4d": 70, "In 5p": 22, "In 5s": 1, "the rest": 7}, "states_at_the_fermi_level_per_eV_per_atom_of_its_element": {"Y 4d": 0.6, "In 5s": 0.014, "In 5p": 0.31}}, "structure": {"cell": {"a": 12.181, "c": 6.164}, "sites": [["Y", "4b", 0, 0.5, 0.25], ["Y", "16k", 0.0828, 0.217, 0], ["In", "4a", 0, 0, 0.25], ["In", "8h", 0.1598, 0.6598, 0]], "relaxed_in": "r²SCAN", "starting_structure": "a calculated one from the Open Quantum Materials Database"}, "ground_state": {"method": "r²SCAN", "program": "our DFT code", "energy_above_hull_meV_per_atom": 0, "magnetic_order": "ferromagnetic", "kind_of_order_is_decided_in_this_method": false}, "notes_on_the_results": {"notes": ["Within 1.5 eV of the Fermi level the density of states, per eV and atom and averaged over about 0.1 eV, is highest (1.57) at −0.65 eV. It stays above half of that from −1.13 to −0.33 eV. Within 1.5 eV of the Fermi level it is lowest (0.50) at −0.10 eV.", "The remaining notes are on the crystal's structure and ground state.", "The magnetic order is undecided, since a rougher run with opposed spins, which are slight within the atomic spheres, ended near or below parallel spins and wasn't followed up. DFT often gives a metal weak moments that the real one lacks, so this one's may not be real."]}, "run_times": {"this_property": ["Our DFT code, r²SCAN single point with density of states, 4 runs (16 atoms, 12×12×12 k-mesh for the density of states, spin-polarised): from 2.1 min (7×7×7 k-mesh) to 3.4 min (10×10×10 k-mesh) on 16 vCPUs (AMD EPYC), summing to 11 min."]}}